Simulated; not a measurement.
{"material": "amorphous SiO₂/largely crystalline HfO₂ with an oxide layer of 75% Sr and 25% Li", "family": "dipole layers between amorphous silica and largely crystalline hafnia", "design": {"dopant": "Sr", "codopant": "Li", "share": 25}, "added_cations_1e14_per_cm2": {"Li": 1.81, "Sr": 5.44}, "method": "Learned potentials made this structure. NEP89 quenched the two films, and PET-MAD relaxed them, and then, with every mass set to 25 u, melted the middle of the stack at 5000 K, held it at 3200 K for 4.5 ps, cooled it to 1400 K in 9 ps and then to 100 K, and relaxed it. r²SCAN at 500 eV (PAW, Γ point, dipole correction) then relaxed it for up to 12 steps, towards 0.12 eV/Å. Atoms tagged 0 stayed where the potentials put them, and those tagged 2 moved as one body. The undoped stacks' and crystalline oxides' values were calculated beforehand in the DFT code, with the same PAW files. A threshold shift is the vacuum step of a blank, which is the same stack with a layer of HfO₂, less this stack's.", "check_against_measurements": "This method missed its check: for six elements, differences between mean shifts were 0.32 V off, where 0.25 was allowed and predicting no change gives 0.44. That supports a large change's direction, and not its size. The other quantities are unchecked. No measured shift was compared for Li. Measured with Sr alone, in other stacks: the most negative of five caps of unknown dose (Kirsch et al., Applied Physics Letters, 2008), whose shifts were 0.25 to 0.6 V in size (Sivasubramani et al., VLSI Symposium 2007).", "limits": "There is no silicon channel, gate metal or fixed charge, and the layer was put at the interface by hand. The potentials have no explicit long-range electrostatics. PET-MAD's energies favour large dipoles more than r²SCAN's do, so it probably exaggerates differences between layers. The slab's free faces can set its gap. The melt's height is fixed by an assumed volume for each oxide, which the added thickness mostly repeats.", "note": "This is one small glass. Its step scatters from glass to glass by 0.6 to 1.2 V, depending on the layer, so only the mean of many is a prediction. A state's shares are as the DFT code divides it among the atoms, and another division would give other shares.", "zero_of_the_shifts": "The blank only adds HfO₂ to HfO₂, which should shift nothing, yet its vacuum step lies 0.26 ± 0.05 V from that of the stack with no layer, for an unknown cause. So the zero of these shifts is unsure by about that much, and those from the blank were mostly more negative than the measured ones.", "threshold_shift_of_all_cells_V": {"mean": -1.219, "standard_error": 0.075, "cells": 128, "mean_from_the_stack_with_no_layer": -0.954}, "r2SCAN": {"vacuum_step_hafnia_less_silica_eV": 0.157, "slab_gap_eV": 4.072, "highest_filled_state_shares": {"O": 0.95, "Si": 0.0, "Hf": 0.05, "Sr": 0.0, "Li": 0.0}, "lowest_empty_state_shares": {"O": 0.7, "Si": 0.16, "Hf": 0.01, "Sr": 0.1, "Li": 0.03}, "threshold_shift_V": -2.101, "largest_force_left_eV_per_angstrom": 0.116, "dopants": {"Li": {"effective_coordination_number": 3.21, "oxygen_bond_angstrom": 1.927, "share_of_its_oxygens_on_Si": 0.29, "share_of_its_oxygens_on_Hf": 0.71}, "Sr": {"effective_coordination_number": 4.78, "oxygen_bond_angstrom": 2.485, "share_of_its_oxygens_on_Si": 0.7, "share_of_its_oxygens_on_Hf": 0.4}}, "Si_O_Si_bridges": 41, "oxygens_on_one_Si": 14, "O_O_bonds": 0}, "structure_from_the_learned_potentials": {"cell_angstrom": [10.5, 10.5, 29.0], "elements": "O O O O O Si Si O Si Si Si Si O O O O O O Si O O O Si O Si Si O Si Si O O O O O O Si O O O O Si O O O O Si Si Si O O O Si Si Si O O O O O O O Si O O O Si O O Si Si O O Hf Hf O Hf Hf O Hf O O O O O Hf O O O O Hf O O Hf Hf Hf Hf Hf O Hf O O Hf Hf O O O O O O O O Hf O O Hf O Hf O O O O O Hf O O Hf O O O O O Hf O O O O Hf O Hf O O O Hf O Sr Li O Li O Sr O O Sr O Sr Sr O O Sr", "tags": "111000101010110100111100010011000101110011101011010100111101110001110000212121122211121111122121111122212111222222222221211111122122211121121222111111111111111", "positions_angstrom": [[7.801, 0.717, 10.217], [1.008, 8.04, 9.396], [10.288, 8.063, 12.746], [3.056, 2.138, 5.41], [9.836, 2.84, 7.703], [6.588, 8.017, 8.66], [9.204, 7.989, 11.535], [6.633, 6.939, 7.456], [2.606, 8.219, 9.328], [5.746, 5.693, 6.968], [6.181, 3.702, 11.455], [9.728, 3.36, 6.149], [9.351, 9.324, 10.628], [7.451, 2.767, 11.824], [7.892, 8.933, 8.505], [10.05, 3.058, 13.843], [4.562, 0.267, 6.578], [6.863, 2.815, 7.643], [6.407, 6.926, 11.683], [0.168, 0.707, 14.782], [9.029, 0.903, 12.725], [6.364, 7.415, 10.116], [1.737, 2.535, 6.244], [1.404, 1.349, 7.32], [3.181, 6.99, 6.823], [0.453, 6.59, 9.902], [0.522, 5.616, 8.652], [4.098, 9.515, 7.444], [0.199, 9.947, 15.832], [0.961, 7.248, 17.763], [2.936, 9.624, 8.596], [5.341, 8.984, 8.333], [10.031, 4.957, 6.274], [6.495, 0.29, 12.503], [1.696, 6.51, 6.422], [9.413, 1.652, 14.223], [3.211, 7.983, 10.823], [1.784, 9.91, 12.529], [3.284, 7.019, 8.458], [5.412, 4.876, 8.329], [4.38, 0.862, 15.631], [0.649, 1.769, 9.74], [6.591, 5.279, 11.557], [1.871, 3.975, 7.012], [5.709, 0.346, 16.452], [6.883, 3.196, 6.048], [2.762, 6.726, 11.806], [3.491, 3.917, 12.452], [3.531, 8.483, 6.321], [3.709, 5.462, 11.898], [0.426, 2.668, 5.288], [1.201, 8.677, 13.304], [5.512, 3.273, 8.443], [0.095, 1.511, 8.276], [9.485, 6.742, 10.517], [7.813, 7.63, 12.258], [1.41, 6.105, 11.111], [2.287, 7.391, 13.237], [6.562, 4.777, 5.919], [4.782, 2.391, 15.207], [9.171, 9.688, 16.273], [8.635, 10.105, 9.365], [9.449, 0.382, 8.178], [4.343, 6.039, 6.243], [8.344, 2.953, 5.44], [7.647, 1.132, 11.814], [5.587, 3.074, 10.04], [5.278, 7.569, 12.583], [0.892, 5.282, 7.114], [4.426, 1.811, 6.201], [4.299, 2.592, 7.624], [5.72, 2.302, 5.353], [7.391, 1.771, 23.282], [0.336, 3.088, 19.558], [2.138, 0.628, 23.701], [0.497, 8.014, 19.544], [3.89, 1.778, 23.282], [4.388, 1.271, 18.983], [3.762, 4.068, 15.787], [2.135, 5.881, 23.709], [0.388, 3.031, 21.703], [9.138, 8.321, 23.651], [5.636, 9.358, 20.092], [1.003, 8.787, 14.944], [3.756, 3.011, 19.647], [5.643, 0.628, 23.705], [2.138, 4.291, 20.024], [5.655, 6.821, 19.836], [2.009, 1.817, 19.513], [8.953, 0.092, 18.207], [10.044, 1.683, 18.461], [0.386, 5.557, 21.895], [3.886, 7.031, 23.279], [2.521, 0.295, 18.341], [9.139, 9.689, 22.172], [5.653, 5.344, 18.259], [7.426, 7.844, 19.558], [5.437, 4.149, 19.96], [8.869, 5.218, 18.072], [0.904, 10.047, 17.299], [9.136, 5.879, 23.712], [0.387, 1.774, 23.282], [5.639, 9.692, 22.176], [7.232, 4.02, 17.928], [5.638, 5.884, 23.708], [2.081, 9.475, 19.933], [3.042, 1.057, 16.536], [9.138, 4.111, 20.008], [7.39, 0.306, 21.884], [5.637, 3.07, 23.656], [9.139, 3.066, 23.664], [2.137, 9.695, 22.173], [2.135, 8.322, 23.645], [0.387, 8.283, 21.692], [7.389, 7.028, 23.281], [0.387, 0.31, 21.886], [9.138, 4.438, 22.19], [7.397, 3.029, 21.703], [5.634, 8.324, 23.651], [3.941, 9.285, 18.028], [3.889, 8.283, 21.693], [2.816, 4.035, 13.917], [2.077, 5.622, 18.23], [2.173, 6.89, 19.939], [2.326, 5.485, 16.14], [5.84, 0.026, 18.418], [9.058, 5.171, 16.135], [7.393, 8.278, 21.695], [3.887, 5.556, 21.896], [7.398, 1.18, 18.786], [3.891, 0.309, 21.889], [5.638, 4.444, 22.187], [2.14, 3.069, 23.656], [5.31, 5.173, 16.064], [7.269, 6.532, 17.992], [0.402, 4.446, 18.066], [0.386, 7.03, 23.278], [9.276, 6.876, 19.492], [3.945, 7.955, 19.615], [9.137, 0.623, 23.702], [9.345, 9.481, 19.85], [7.39, 5.555, 21.895], [2.135, 4.442, 22.185], [3.89, 3.031, 21.7], [4.337, 9.807, 12.254], [2.158, 2.888, 9.676], [7.331, 9.158, 18.068], [7.443, 2.973, 19.657], [5.048, 3.42, 12.575], [0.893, 1.598, 12.07], [3.931, 6.62, 18.021], [3.7, 3.977, 17.858], [0.408, 5.118, 14.72], [2.685, 3.022, 11.418], [7.115, 9.852, 14.725], [7.224, 3.721, 15.471], [8.122, 1.542, 15.128], [4.213, 10.14, 14.577], [3.274, 7.891, 15.966]]}, "structure_after_r2SCAN": {"cell_angstrom": [10.5, 10.5, 29.0], "elements": "O O O O O Si Si O Si Si Si Si O O O O O O Si O O O Si O Si Si O Si Si O O O O O O Si O O O O Si O O O O Si Si Si O O O Si Si Si O O O O O O O Si O O O Si O O Si Si O O Hf Hf O Hf Hf O Hf O O O O O Hf O O O O Hf O O Hf Hf Hf Hf Hf O Hf O O Hf Hf O O O O O O O O Hf O O Hf O Hf O O O O O Hf O O Hf O O O O O Hf O O O O Hf O Hf O O O Hf O Sr Li O Li O Sr O O Sr O Sr Sr O O Sr", "tags": "111000101010110100111100010011000101110011101011010100111101110001110000212121122211121111122121111122212111222222222221211111122122211121121222111111111111111", "positions_angstrom": [[7.754, 0.71, 10.173], [0.988, 8.044, 9.369], [10.3, 7.998, 12.658], [3.056, 2.138, 5.41], [9.836, 2.84, 7.703], [6.588, 8.017, 8.66], [9.181, 7.985, 11.494], [6.633, 6.939, 7.456], [2.584, 8.214, 9.314], [5.746, 5.693, 6.968], [6.211, 3.68, 11.453], [9.728, 3.36, 6.149], [9.338, 9.324, 10.606], [7.435, 2.709, 11.865], [7.892, 8.933, 8.505], [10.0, 2.812, 13.886], [4.562, 0.267, 6.578], [6.863, 2.815, 7.643], [6.408, 6.884, 11.66], [-0.041, 0.428, 14.818], [9.015, 0.786, 12.62], [6.352, 7.388, 10.099], [1.737, 2.535, 6.244], [1.404, 1.349, 7.32], [3.181, 6.99, 6.823], [0.419, 6.6, 9.884], [0.522, 5.616, 8.652], [4.098, 9.515, 7.444], [-0.1, 9.586, 15.75], [0.299, 6.715, 17.486], [2.936, 9.624, 8.596], [5.341, 8.984, 8.333], [10.031, 4.957, 6.274], [6.425, 0.224, 12.422], [1.696, 6.51, 6.422], [9.288, 1.417, 14.192], [3.189, 7.951, 10.794], [1.742, 9.886, 12.547], [3.284, 7.019, 8.458], [5.412, 4.876, 8.329], [3.935, 0.439, 15.436], [0.644, 1.728, 9.743], [6.655, 5.247, 11.521], [1.871, 3.975, 7.012], [5.319, 0.28, 16.299], [6.883, 3.196, 6.048], [2.748, 6.663, 11.746], [3.48, 3.833, 12.228], [3.531, 8.483, 6.321], [3.694, 5.39, 11.687], [0.426, 2.668, 5.288], [1.187, 8.607, 13.278], [5.512, 3.273, 8.443], [0.095, 1.511, 8.276], [9.434, 6.746, 10.452], [7.799, 7.616, 12.233], [1.363, 6.093, 11.084], [2.303, 7.337, 13.171], [6.562, 4.777, 5.919], [4.041, 1.938, 14.808], [8.832, 9.269, 15.979], [8.627, 10.111, 9.357], [9.449, 0.382, 8.178], [4.343, 6.039, 6.243], [8.344, 2.953, 5.44], [7.614, 1.061, 11.788], [5.631, 3.058, 10.03], [5.257, 7.484, 12.561], [0.892, 5.282, 7.114], [4.426, 1.811, 6.201], [4.299, 2.592, 7.624], [5.72, 2.302, 5.353], [6.897, 1.294, 23.007], [-0.165, 2.66, 19.26], [1.644, 0.15, 23.426], [-0.013, 7.61, 19.242], [3.396, 1.301, 23.006], [3.893, 0.798, 18.817], [3.261, 3.716, 15.498], [1.641, 5.404, 23.434], [-0.106, 2.554, 21.428], [8.644, 7.844, 23.376], [5.19, 8.889, 19.814], [0.902, 8.56, 14.902], [3.242, 2.575, 19.371], [5.149, 0.15, 23.43], [1.639, 3.86, 19.731], [5.179, 6.362, 19.589], [1.496, 1.385, 19.19], [8.508, -0.324, 17.963], [9.501, 1.328, 18.12], [-0.108, 5.079, 21.619], [3.392, 6.554, 23.004], [2.11, -0.191, 18.161], [8.645, 9.212, 21.897], [5.171, 4.9, 18.033], [6.914, 7.447, 19.272], [4.932, 3.688, 19.684], [8.38, 4.836, 17.821], [0.347, 9.578, 17.33], [8.642, 5.402, 23.437], [-0.106, 1.297, 23.007], [5.146, 9.215, 21.901], [6.748, 3.613, 17.661], [5.144, 5.406, 23.433], [1.662, 9.0, 19.695], [2.556, 0.412, 16.282], [8.647, 3.685, 19.721], [6.897, -0.171, 21.609], [5.144, 2.592, 23.381], [8.645, 2.589, 23.389], [1.643, 9.218, 21.898], [1.641, 7.845, 23.37], [-0.107, 7.805, 21.417], [6.895, 6.551, 23.006], [-0.107, -0.168, 21.611], [8.644, 3.961, 21.914], [6.904, 2.552, 21.428], [5.14, 7.846, 23.376], [3.56, 8.81, 17.761], [3.395, 7.806, 21.418], [2.548, 3.915, 13.537], [1.55, 5.205, 17.955], [1.65, 6.466, 19.617], [1.871, 5.124, 15.866], [5.41, -0.347, 18.208], [8.47, 4.835, 15.868], [6.899, 7.801, 21.42], [3.393, 5.078, 21.621], [6.965, 0.732, 18.665], [3.398, -0.168, 21.614], [5.144, 3.966, 21.911], [1.646, 2.592, 23.381], [4.806, 4.818, 15.783], [6.75, 6.136, 17.716], [-0.101, 4.001, 17.748], [-0.108, 6.553, 23.003], [8.753, 6.472, 19.245], [3.472, 7.496, 19.355], [8.643, 0.145, 23.427], [8.85, 9.058, 19.59], [6.896, 5.078, 21.62], [1.641, 3.965, 21.91], [3.396, 2.554, 21.424], [4.26, 9.77, 12.144], [2.298, 2.546, 9.502], [6.858, 8.771, 17.72], [6.97, 2.549, 19.413], [5.056, 3.463, 12.574], [0.95, 1.679, 12.144], [3.442, 6.143, 17.789], [3.215, 3.492, 17.546], [-0.141, 5.058, 14.616], [2.889, 2.82, 11.16], [6.794, 9.585, 14.633], [6.731, 3.318, 15.217], [7.908, 1.279, 14.958], [4.079, 9.641, 14.463], [3.312, 7.368, 15.647]]}, "run_times": ["melt and quench of 2 cells with the learned potential PET-MAD, 64 runs (159 atoms): 2,457 to 6,247 s each on 4 vCPUs (AMD EPYC, Intel Xeon).", "r²SCAN relaxation, 128 runs (159 atoms): 148 to 805 s each on 16 vCPUs (AMD EPYC, Intel Xeon).", "HSE06 single point, 4 runs (159 atoms): 485 to 818 s each on 16 vCPUs (AMD EPYC, Intel Xeon)."]}